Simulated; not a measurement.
{"property": "adsorption energy", "adsorbate": "SiMe4", "adsorbate_name": "tetramethylsilane", "adsorbate_formula": "C4H12Si", "surface": "a free monolayer of WS₂", "series": ["Adsorption of trimethylsilyl compounds, Me3SiX, on a free monolayer of WS₂, changing the group X", "Adsorption of the methylchlorosilanes on a free monolayer of WS₂, changing the number of Cl", "Adsorption of the methylsilanes on a free monolayer of WS₂, changing the number of methyl groups", "Adsorption of the compounds SiX4 on a free monolayer of WS₂, changing the ligands", "Adsorption of SiMe4 on layered materials, changing the material"], "definition": "The energy of the slab with one adsorbate, less those of the relaxed clean slab and the free adsorbate, so that a negative one means binding. It has no zero-point, thermal or spin–orbit term.", "method": "Plane-wave PAW DFT, with a dipole correction and Gaussian smearing of 0.01 eV, extrapolated to none. r²SCAN+rVV10 relaxed the slabs at a cutoff of 570 eV with a shifted 2×2 mesh. rev-vdW-DF2, RPBE-D3, HSE06-D3 and ωB97M-V are self-consistent single points on those structures, at 510 eV (570 for ωB97M-V). D3 is the dftd3 library's, with zero damping for RPBE and Becke–Johnson damping for HSE06. The free adsorbate is in a box, at Γ, relaxed from a conformer that the learned potential OrbMol chose. The DFT code's cutoffs are the middle of a smooth edge, and its single points have its search for lower electronic states. The slab's runs have no spin, and that with the adsorbate was tested for a magnetic state.", "slab": "The sheet has the bulk crystal's lattice, and one atom is held so that it can't drift. Its cell has 32 S and 16 W, and one adsorbate on one side, which is 0.72 per nm².", "search": "The learned potential PET-MAD with D3 and another learned potential proposed poses from 240 starts and 48 further moves. DFT took a few steps in 10 trials, and went on to relax 4. The search was for the whole molecule, and didn't look for its reactions, whose products may lie much lower. Starts were put in contact, so a barrier may lie between the gas and a structure here.", "known_errors": "Against 9 measured energies of hydrocarbons, N₂ and CO on graphite or graphene, r²SCAN+rVV10 passed our check. It missed them by 0.01 eV on average (3% of their mean), and changes between like cases by 0.02 eV (7%). The other methods' errors in the energies were 6% in rev-vdW-DF2 and 6% in RPBE-D3. None of those adsorbates had Si, so this case counts as unchecked. In 76 adsorptions of molecules on silicon and, less often, its oxide and nitride, mostly weak ones, the mean differences from our values corrected to CCSD(T) were 8% (0.05 eV) for r²SCAN+rVV10, 10% for rev-vdW-DF2, 12% for ωB97M-V, 15% for RPBE-D3 and 17% for HSE06-D3. In 70 random cases, two searches that were at least as thorough as this one differed by over 0.05 eV in five (by up to 1.2 eV, or about 50%), and in a sixth only one of them found a minimum with the molecule whole. So a lower structure is missed in a few per cent or more. In 25 cases, 1.3 to 2 times the area moved the energy by 0.02 eV on average (1%), and 0.19 at most. In 27 cases on nine crystalline faces, a slab half as thick again moved it by 0.01 eV on average (1%) and 0.08 at most, but on rutile TiO₂(110) the thickness moved it by up to 0.3 eV (12%).", "adsorption_energy_eV": {"r²SCAN+rVV10": -0.34, "rev-vdW-DF2": -0.34, "RPBE-D3": -0.44, "HSE06-D3": -0.56, "ωB97M-V": -0.42}, "agreement": "The 5 functionals agree on the sign. They span 0.22 eV, or 65% of r²SCAN+rVV10's value.", "in_r²SCAN+rVV10": {"geometry": {"about": "A bond here is a distance within 0.4 Å of the sum of two covalent radii, or 0.3 Å with H.", "binding": "No atom of it is within bonding distance of the surface, and it has no ordinary hydrogen bond.", "pair_that_comes_nearest_to_a_bond_ang": {"adsorbate H to surface S": 3.01}, "height_of_its_lowest_C_over_the_outermost_S_ang": 3.51, "largest_move_in_the_slab_but_for_H_ang": {"S": 0.0}, "shortest_distance_to_its_periodic_images_ang": 7.79}, "parts_of_the_energy_eV": {"straining_the_slab": 0.0, "straining_the_adsorbate": 0.0, "joining_the_two_in_those_shapes": -0.34}, "rVV10's_term_within_the_whole_eV": -0.28, "bader_charges_e": {"net_on_the_adsorbate's_atoms": 0.0}, "dipole_of_the_free_adsorbate_debye": 0.0, "shift_of_the_vacuum_level_on_adsorption_eV": -0.04, "structure": {"about": "In Å, from the slab's nearest atom, with z along the outward normal.", "cell_ang": [[12.682, 0.0, 0.0], [-6.341, 10.983, 0.0], [0.0, 0.0, 24.0]], "adsorbate": ["Si 1.63 -0.86 4.15", "C 1.61 -0.85 6.02", "H 1.60 -1.87 6.42", "H 0.73 -0.33 6.40", "H 2.49 -0.34 6.43", "C 0.10 -1.75 3.52", "H -0.81 -1.25 3.86", "H 0.08 -1.77 2.43", "H 0.07 -2.78 3.87", "C 1.63 0.90 3.51", "H 0.75 1.46 3.85", "H 1.63 0.92 2.42", "H 2.52 1.45 3.84", "C 3.16 -1.74 3.53", "H 3.20 -2.78 3.88", "H 4.08 -1.24 3.85", "H 3.18 -1.77 2.43"], "nearest_atoms_of_the_slab": ["S 0.00 0.00 0.00", "S 3.17 0.00 0.00", "S 1.59 -2.75 0.00", "S 1.59 2.75 0.00", "S 4.76 -2.75 0.00", "S -1.58 -2.75 0.00", "W 1.59 0.91 -1.56", "W 0.00 -1.83 -1.56", "W 3.17 -1.83 -1.56", "S 4.76 2.74 0.00"]}}, "orbital_levels_from_the_vacuum_eV": {"about": "A thin slab's edges differ from a thick crystal's, and may be those of either face. An empty level within 1.2 eV of the vacuum is left out.", "r²SCAN+rVV10": {"clean_slab_over_the_whole_zone": {"highest_filled": -5.95, "lowest_empty": -3.98}, "free_adsorbate": {"highest_filled": -7.26}, "clean_slab_on_the_mesh": {"highest_filled": -6.01, "lowest_empty": -3.9}, "with_the_adsorbate_on_the_mesh": {"highest_filled": -5.95, "lowest_empty": -3.86, "shares_of_those_on_the_adsorbate": [0.01, 0.0]}}, "HSE06": {"clean_slab_over_the_whole_zone": {"highest_filled": -6.12, "lowest_empty": -3.79}, "free_adsorbate": {"highest_filled": -7.92}, "clean_slab_on_the_mesh": {"highest_filled": -6.19, "lowest_empty": -3.69}, "with_the_adsorbate_on_the_mesh": {"highest_filled": -6.16, "lowest_empty": -3.67, "shares_of_those_on_the_adsorbate": [0.0, 0.0]}}}, "runs_below": "They are those on the slab with its adsorbate, and any that ran out of memory. The references' had like inputs, and are left out with their warnings. The first steps were stopped after six on purpose, which the DFT code can call a failure.", "run_times": ["relaxations with a learned potential, and not DFT (65 atoms): 19 s on one shared H100.", "search for poses with the learned potential PET-MAD-S 1.6.0 and D3 (65 atoms): 409 s on 16 vCPUs (Intel Xeon).", "r²SCAN+rVV10 first steps from several poses in the DFT code, 3 runs (65 atoms): 316 to 810 s each on 8 vCPUs (AMD EPYC, Intel Xeon).", "r²SCAN+rVV10 relaxation, 3 runs (65 atoms): 47 to 110 s each on 8 vCPUs (AMD EPYC, Intel Xeon).", "r²SCAN+rVV10 single point, 2 runs (65 atoms): 240 to 290 s each on 8 vCPUs (AMD EPYC).", "rev-vdW-DF2 and RPBE single points (65 atoms): 64 s on 8 vCPUs (Intel Xeon).", "HSE06 single point (65 atoms): 1,751 s on 8 vCPUs (Intel Xeon).", "run in the DFT code that needed more memory: 2,115 s on 8 vCPUs (Intel Xeon).", "ωB97M-V single point (65 atoms): 1,354 s on 16 vCPUs (AMD EPYC)."]}